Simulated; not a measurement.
{"formula": "Ca3ZnGa3", "space_group": "C2/m", "property": "plasma frequency and Fermi velocity", "method": {"name": "r²SCAN", "program": "The DFT code and BoltzTraP2 26.3.1", "known_error": "In our tests on 28 metals, its plasma frequencies missed the measured ones by 13% in the median and were mostly too high, most of all in the magnets Fe and FeSn, at 1.7 and 2.6 times the measured."}, "notes": ["BoltzTraP2 interpolated the bands from 1256 irreducible k-points. The sums over the Fermi surface are at 300 K, without spin–orbit coupling. The plasma frequency is Drude's, unscreened. All electrons are taken to have one mean free path λ, which isn't calculated. Correlations that make electrons heavier are left out."], "values": {"plasma_frequency_eV": 3.13, "rms_fermi_velocity_1e5_m_per_s": 4.27, "resistivity_times_mean_free_path_1e-16_ohm_m2": 22.6, "lowest_plasma_frequency_eV": 2.43, "highest_plasma_frequency_eV": 4.0, "resistivity_times_mean_free_path_along_best_axis_1e-16_ohm_m2": 14.1, "resistivity_times_mean_free_path_along_worst_axis_1e-16_ohm_m2": 35.4}, "structure": {"cell": {"a": 10.936, "b": 4.442, "c": 14.703, "beta": 110.79}, "sites": [["Ca", "4i", 0.0381, 0, 0.3843], ["Ca", "4i", 0.1071, 0, 0.9228], ["Ca", "4i", 0.2478, 0, 0.2285], ["Zn", "4i", 0.2532, 0, 0.6027], ["Ga", "4i", 0.3686, 0, 0.4576], ["Ga", "4i", 0.3991, 0, 0.9226], ["Ga", "4i", 0.4569, 0, 0.7666]], "relaxed_in": "r²SCAN", "starting_structure": "a calculated one from the Alexandria database"}, "ground_state": {"method": "r²SCAN", "program": "dft", "energy_above_hull_meV_per_atom": 15, "magnetic_order": "none"}, "notes_on_the_results": {"notes": ["The plasma frequency is 4.00 eV along b, 2.74 at 10° from [101] and 2.43 at 8° from [10−1], with a root mean square of 3.13. On their own k-mesh, these sums have 0.49 states per eV and atom at the Fermi level.", "The resistivity times λ is 14.1 × 10⁻¹⁶ Ω m² along b, 29.6 at 18° from the normal to the bc plane and 35.4 at 18° from c, with a harmonic mean of 22.6."]}, "run_times": {"this_property": ["r²SCAN single point with band energies, 7 runs (14 atoms, 144 k-points): from 18 s (bands at 82 k-points) to 74 s (bands at 1,256 k-points) on 16 vCPUs (AMD EPYC), summing to 4.8 min.", "BoltzTraP2, band interpolation and Boltzmann transport, 4 runs (14 atoms, 8 bands): from 3 s (82 irreducible k-points) to 7 s (1,256 irreducible k-points) on 4 vCPUs (AMD EPYC), summing to 17 s.", "Together these used 78 vCPU-minutes."]}}